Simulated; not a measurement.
{"property": "core-level binding energies and their shifts (XPS)", "surface": "Si(100)-(2×1), with one H on each dimer atom", "species": "TaF5 (tantalum pentafluoride), adsorbed whole. Its Ta is bonded to 1 H of the surface.", "structure_from": "r²SCAN+rVV10 in our DFT code relaxed it, after a search with a learned potential. It's the lowest structure found in which the adsorbate stays whole, and its reactions, which may lead lower, weren't searched for. In that functional it lies at -0.59 eV from the clean slab and the free adsorbate.", "series": ["Core levels after adsorption of compounds of Ta on Si(100)-(2×1), with one H on each dimer atom, changing the ligands", "Core levels after adsorption of TaF5 on the metals, nitrides and oxides that meet in selective deposition, changing the surface", "Core levels after adsorption of TaF5 on Si(100), changing how the surface is ended"], "slab": "The slab was cut from the bulk crystal, with 7 atomic layers and an H-capped back. The lowest 2 layers and their H are held. Here its cell has 56 Si, 24 H, Ta and 5 F in all, on 1.18 nm², which makes 0.85 of the added species per nm². This is the flat monohydride, whereas a wafer that was last cleaned in HF is rougher and richer in H.", "definition": "A binding energy is the energy that takes one electron out of that atom's core shell, with the other electrons relaxed and the nuclei held, as in the main line of an X-ray photoelectron spectrum (XPS). It counts from the clean face's vacuum level, with the substrate's own lines held where they are on the clean face, as spectra are aligned in practice. A measured spectrum counts from the sample's Fermi level, and so lies several eV lower, so it's the distances between the lines here, the substrate's included, that compare with one. A shift is this line less the other, so that a positive one is a higher binding energy. Its initial-state part is the change in the depth of the shell's Kohn–Sham level without a hole, and its final-state part is the rest, which is negative where the hole is better screened. Satellites, multiplets and vibrations are left out.", "method": "Plane-wave PAW DFT in VASP 6.6.1, in r²SCAN, HSE06 and PBEsol, all on that one structure, with a cutoff of 450 eV, real-space projectors, Gaussian smearing of 0.05 eV, a shifted 2×2 mesh, and the Coulomb kernel cut off across the vacuum. The PAW files are Si_GW, H, Ta_pv and F. Each energy is the difference of two self-consistent total energies, with and without the hole (ΔSCF). The hole is spherical and has no spin, and the rest of the core is frozen. The runs have no spin. The electron leaves the slab. Our own classical correction turns the thin slab, with a hole in every cell, into a thick solid with one hole. It treats the hole as a charge in a layered dielectric (after Komsa and Pasquarello, Phys. Rev. Lett. 110, 095505, 2013), whose permittivity is the slab's own answer to a field in r²SCAN. With a hole the bands' fillings are held, with few or no empty bands, so VASP's warnings of too few bands and of their order are expected. The energy is minimised until a step gains under 3 meV, or for at most 16 steps (twice, if those still gain over 30), in PBEsol from the ground state's orbitals, and then in each other functional from the last one's. That aims at the state which grows out of the ground state, though where the hole pulls an empty level down, electrons can drift into it. HSE06 took one point of that mesh, plus r²SCAN's change from there to the whole mesh. Charges are Bader's, from critic2, and count the hole's own. They're only a rough guide to a shift, since a hole makes its atom's basin swell, and the border between two atoms of one element moves easily. So a species' gain of Bader electrons overstates what the hole draws from the slab, most of all where its atom is bonded to the surface. A bond here is a distance within about 0.4 Å of the sum of two covalent radii.", "scale": "The calculation gives only differences, so each functional is made to match one measured line of each element, which no shift depends on: Ta 4f7/2 at 21.6 eV from the Fermi level in tantalum (as given by the X-Ray Data Booklet), with HSE06 made to match r²SCAN on TaCl5 gas instead; F 1s at 694.31 eV in HF gas (as given by Beach, 1985); Si 2p3/2 at 107.1 eV in SiH4 gas (our estimate from the 107.3 eV that Ozaki et al., 2016 give for Si 2p, which we take for the doublet's centre). ", "known_errors": "Our lab check was on bare and ended faces of Si, Ge, diamond and SiC, small organic molecules on Si and Ge, and bare III–V faces. r²SCAN missed 31 measured shifts between two lines of one element in one sample by 0.12 eV on average, or 25% of their mean size (HSE06 by 0.12 eV and PBEsol by 0.14 eV), and by 0.6 at most, and had the right sign in 24 of the 25 of 0.2 eV or more. It missed 6 distances between lines of unlike elements by 0.17 eV on average, or 0.06% (HSE06 by 0.16 eV and PBEsol by 0.24 eV), and by 0.3 at most. In a change of those from one species or surface to another it missed by 0.23 eV, or 25% of the changes' mean size. That met our own marks. It had no case like this one, with such a species on this sort of substrate, so these values' errors may be larger. A transition metal's own line in a compound is less sure: r²SCAN missed 6 measured shifts of Ti, Cr, Fe and Co between gases by 0.45 eV on average, or 18% (HSE06 by 0.30 eV). The scale of Ta is set in a metallic crystal, and carries over to other materials less well. On such scales r²SCAN's binding energies of gases were off from measurements by -0.1 to +0.1 eV for Sn, -1.2 to -0.3 eV for Ti, -1.1 to -0.3 eV for Cr, +0.3 to +0.4 eV for Fe and +0.2 to +0.9 eV for Co (at most 0.3%), and no other element was tested. A distance between such a line and another element's has that error too, and shifts between like compounds should be surer. On the molecules by which we chose the PAW files, r²SCAN's shifts differed on average from those of all-electron PySCF, whose whole core relaxes, by 0.19 eV for Ta (6%; 3 molecules; 0.07 eV in the final-state part alone), 0.03 eV for F (3%; 8 molecules; 0.01 eV in the final-state part alone) and 0.18 eV for Si (7%; 6 molecules; 0.11 eV in the final-state part alone). In tests on a few insulators and semiconductors, a line moved by 0.03 eV on average and 0.16 at most with the holes twice as far apart, at the same coverage (21 holes, in PBEsol); by 0.03 eV on average and 0.10 at most with a thicker slab (9 holes, in PBEsol); by 0.01 eV on average and 0.08 at most with a finer k-mesh (15 holes, in PBEsol); by 0.03 eV on average and 0.13 at most with a cutoff of 600 eV and exact projectors (9 holes, in r²SCAN). No shift of a surface species from a free molecule was checked against measurements, and such a one also has the error of the face's vacuum level. The lines are for this coverage, and include the field of the species in the other cells. In three PBEsol tests outside metals, a quarter of the coverage moved a line by 0.14 to 0.37 eV, or 14 to 27% of the species' change to the vacuum level. A line also depends on its structure: bonds 0.02 Å shorter moved one molecule's Hf 4f by 0.22 eV.", "substrate": {"about": "Its own lines are of a hole on one atom near the clean slab's middle, which is only 4 Å under its outermost atoms, moved by their initial-state shifts to the mean of that element's atoms there.", "binding_energy_eV": {"Si 2p3/2": {"r²SCAN": 103.85, "HSE06": 103.91, "PBEsol": 103.99}}, "standard_deviation_of_those_atoms'_levels_in_r²SCAN_eV": {"Si": 0.17}, "electronic_permittivity_in_the_slab's_middle_in_r²SCAN": 11.3, "change_of_the_vacuum_level_from_the_clean_face's_in_r²SCAN_eV": 0.38}, "lines": [{"line": "Ta 4f7/2", "atom": "Ta1", "which_is": "Ta in TaF5, bonded to 5 F and H", "atoms_like_it_with_itself": 1, "bond_lengths_ang": {"F": [1.84, 1.87, 1.87, 1.89, 1.89], "H": [2.1]}, "height_over_the_clean_face's_outermost_heavy_atom_ang": 2.6, "rerun": "So r²SCAN and HSE06 were run again from r²SCAN's own ground state, which stops sooner, with less of that transfer, and those are the values here. Where a transfer is real, the first value may be the better one. PBEsol's correction for the images takes the new dipole too. At first r²SCAN gave 32.74 eV.", "doubt": "Its energy was slow to settle, probably as electrons drifted into a level that the hole pulls down. So every functional's value may include some or all of that transfer, and a measured line may be split, or lie higher. ", "binding_energy_eV": {"r²SCAN": 33.26, "HSE06": 33.28, "PBEsol": 32.51}, "shifts": [{"from": "free TaF5's Ta bonded to 5 F", "eV": {"r²SCAN": -2.72, "HSE06": -2.86, "PBEsol": -2.82}, "initial-state_part_in_r²SCAN_eV": -0.57, "final-state_part_in_r²SCAN_eV": -2.15}], "in_r²SCAN": {"bader_charge_without_and_with_the_hole_e": [3.07, 2.98], "species'_gain_of_bader_electrons_with_the_hole": 0.3, "correction_for_the_hole's_images_already_included_eV": 2.8}}, {"line": "F 1s", "atom": "F2", "which_is": "F in TaF5, bonded to Ta", "atoms_like_it_with_itself": 4, "bond_lengths_ang": {"Ta": [1.87]}, "height_over_the_clean_face's_outermost_heavy_atom_ang": 3.4, "doubt": "Its energy was slow to settle, probably as electrons drifted into a level that the hole pulls down. So every functional's value may include some or all of that transfer, and a measured line may be split, or lie higher. ", "binding_energy_eV": {"r²SCAN": 690.6, "HSE06": 690.6, "PBEsol": 690.54}, "shifts": [{"from": "free TaF5's F bonded to Ta (the mean of 5 such atoms, at 693.10 eV in r²SCAN, which lie from 692.56 to 693.46)", "eV": {"r²SCAN": -2.5, "HSE06": -2.52, "PBEsol": -2.54}, "initial-state_part_in_r²SCAN_eV": -0.85, "final-state_part_in_r²SCAN_eV": -1.65}], "in_r²SCAN": {"bader_charge_without_and_with_the_hole_e": [-0.64, 0.06], "species'_gain_of_bader_electrons_with_the_hole": 0.16, "correction_for_the_hole's_images_already_included_eV": 3.04}}, {"line": "F 1s", "atom": "F3", "which_is": "F in TaF5, bonded to Ta", "atoms_like_it_with_itself": 1, "bond_lengths_ang": {"Ta": [1.84]}, "height_over_the_clean_face's_outermost_heavy_atom_ang": 3.8, "binding_energy_eV": {"r²SCAN": 691.46, "HSE06": 691.48, "PBEsol": 691.35}, "shifts": [{"from": "free TaF5's F bonded to Ta (the mean of 5 such atoms, at 693.10 eV in r²SCAN, which lie from 692.56 to 693.46)", "eV": {"r²SCAN": -1.63, "HSE06": -1.64, "PBEsol": -1.73}, "initial-state_part_in_r²SCAN_eV": 0.06, "final-state_part_in_r²SCAN_eV": -1.69}], "in_r²SCAN": {"bader_charge_without_and_with_the_hole_e": [-0.6, 0.07], "species'_gain_of_bader_electrons_with_the_hole": 0.18, "correction_for_the_hole's_images_already_included_eV": 3.09}}], "agreement_of_the_functionals": {"shifts_whose_sign_they_agree_on": 3, "shifts_whose_sign_they_disagree_on": 0, "their_mean_span": "0.09 eV, or 4% of the shifts' mean size"}, "structure": {"about": "In Å, with z along the outward normal. The atoms with lines are numbered, and the rest of the species and the slab's nearest atoms follow.", "cell_ang": [[10.872, 0.0, 0.0], [0.0, 10.872, 0.0], [0.0, 0.0, 23.0]], "atoms": ["Ta1 0.00 0.00 0.00", "F2 1.71 0.15 0.75", "F3 -1.00 1.01 1.17", "H 1.18 -1.20 -1.25", "F -1.31 -0.55 -1.24", "F 0.53 1.30 -1.26", "F -0.14 -1.70 0.77", "Si 1.46 -1.48 -2.73", "H -2.06 2.04 -1.18", "Si 3.15 -3.17 -2.64", "H 3.74 1.67 -1.21", "H -1.69 -3.75 -1.21", "Si 2.35 0.39 -3.84", "Si -0.40 -2.37 -3.84", "H 3.48 -3.50 -1.22", "Si -2.36 2.35 -2.61", "H 0.78 4.65 -1.21", "H -4.67 -0.80 -1.21", "Si -0.55 3.24 -3.81", "Si -3.26 0.53 -3.81"]}, "run_times": ["the ground state of a slab in VASP, in PBEsol and then r²SCAN, with its answer to a field (86 atoms): 407 s on 16 vCPUs (Intel Xeon).", "the ground state of a slab in VASP, in PBEsol and then r²SCAN and then HSE06 (86 atoms): 360 s on 16 vCPUs (AMD EPYC).", "a core hole of a slab in VASP, in PBEsol and then r²SCAN, 3 runs (86 atoms): 265 to 391 s each on 16 vCPUs (AMD EPYC).", "a core hole of a slab in VASP, in PBEsol and then r²SCAN and then HSE06, 3 runs (86 atoms): 288 to 603 s each on 16 vCPUs (AMD EPYC, Intel Xeon).", "a core hole of a slab in VASP, in r²SCAN (86 atoms): 262 s on 16 vCPUs (AMD EPYC).", "a core hole of a slab in VASP, in r²SCAN and then HSE06 (86 atoms): 848 s on 16 vCPUs (AMD EPYC)."]}